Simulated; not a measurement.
{"formula": "Au7In2Ge2", "space_group": "C2/m", "property": "Mössbauer parameters", "of": {"nucleus": "197Au"}, "method": {"name": "r²SCAN", "program": "dft", "known_error": "Those of linear gold(I) were 11 to 38% too small, and those of square-planar gold(III) up to 1.9 mm/s off, most of all where the measured one is near zero."}, "notes": ["Spin–orbit coupling is left out, which can move the gradients at and beside Au and In. In our tests it moved some heavy elements' by next to nothing, and Bi's in Bi₂Se₃ by over half.", "The line was fitted to shifts from −1.47 to +2.45 mm/s, so one outside that range may be further off."], "structure": {"cell": {"a": 8.17, "b": 7.787, "c": 6.938, "beta": 100.66}, "sites": [["Au", "2a", 0, 0, 0], ["Au", "4i", 0.21, 0, 0.3825], ["Au", "8j", 0.1098, 0.3075, 0.85], ["In", "4i", 0.2999, 0, 0.7888], ["Ge", "4h", 0, 0.2049, 0.5]], "relaxed_in": "r²SCAN", "starting_structure": "a calculated one from the Alexandria database"}, "values": {"sites": {"Au1": {"isomer_shift_mm_per_s": null, "quadrupole_splitting_mm_per_s": -1.82, "Vzz_1e21_V_per_m2": -16.6, "asymmetry": 0.44, "Vzz_axis": "along b"}, "Au2": {"isomer_shift_mm_per_s": null, "quadrupole_splitting_mm_per_s": -2.36, "Vzz_1e21_V_per_m2": -22.2, "asymmetry": 0.11, "Vzz_axis": "at 44° to its shortest bond (to Ge)"}, "Au3": {"isomer_shift_mm_per_s": null, "quadrupole_splitting_mm_per_s": -1.35, "Vzz_1e21_V_per_m2": -12.2, "asymmetry": 0.49, "Vzz_axis": "at 63° to its shortest bond (to Ge)"}}}, "ground_state": {"method": "r²SCAN", "program": "dft", "energy_above_hull_meV_per_atom": 47, "magnetic_order": "none"}, "notes_on_the_results": {"notes": ["The parameters are for atoms at rest. Velocities are for the γ ray of 77.3 keV. The splitting has the sign of eQVzz, for the ground level's tabulated quadrupole moment Q of +547 mb (Stone, IAEA, INDC(NDS)-0833, 2021). A site's number counts its element's sites in the structure's order.", "At Au1 the isomer shift comes out as +0.70 mm/s.", "At Au2 the isomer shift comes out as +3.31 mm/s.", "At Au3 the isomer shift comes out as +2.12 mm/s.", "By Löwdin's projections in the DFT code, Au1's d orbitals hold 9.75 electrons, and dxy + dx²−y² − (dxz + dyz)/2 − dz² is +0.01, with z along the axis of Vzz; Au2's d orbitals hold 9.62 electrons, and dxy + dx²−y² − (dxz + dyz)/2 − dz² is +0.06, with z along the axis of Vzz; Au3's d orbitals hold 9.66 electrons, and dxy + dx²−y² − (dxz + dyz)/2 − dz² is −0.01, with z along the axis of Vzz. These counts move charge from anions to cations, so they compare only between sites with like neighbours, and to about 0.03 electron. A positive imbalance makes Vzz more positive, but uneven p orbitals, which aren't counted, often outweigh it.", "The isomer shift is against a source in Pt, from the density at the nucleus by a straight line that is fitted to the measured shifts of 12 sites. It misses those by nearly a fifth of their range, so the shift isn't given as a value."]}, "run_times": {"this_property": ["r²SCAN single point with electric field gradients (11 atoms, 847 k-points): 97 s on 16 vCPUs (Intel Xeon).", "r²SCAN single point with electric field gradients on a coarser k-mesh as a check (11 atoms, 405 k-points): 94 s on 4 vCPUs (Intel Xeon).", "r²SCAN single point (11 atoms, 405 k-points): 23 s on 16 vCPUs (AMD EPYC).", "Together these used 38 vCPU-minutes."]}}